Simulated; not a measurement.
{"formula": "C5H5CoN2S2", "space_group": "P2_1/c", "property": "Bader charges", "method": {"name": "r²SCAN+rVV10, with Bader's analysis of the density", "program": "our DFT code", "known_error": "In our tests on over 100 crystals, our DFT code's and VASP's mean charges of an element differed by 0.01 e in the median, and by about 0.3 e at most, in perchlorates, where our DFT code's match a calculation with all the electrons."}, "notes": ["Sites are numbered by element in the order of the structure's list, and are given only where an element's atoms differ by 0.05 e or more.", "A Bader charge is not an oxidation state: in a salt it's usually smaller, and in an alloy it also counts how the atoms share the space.", "Our own script averages the atoms' charges, and gives any maximum of the density on a bond between two like atoms of a non-metal or metalloid to those atoms."], "caution": "The crystal's structure or ground state is in some doubt; see the notes after the results.", "values": {"mean_charges_e": {"Co": 0.83, "C": -0.13, "N": -1.37, "H": 0.13, "S": 0.97}, "charges_of_unlike_sites_e": {"N1": -1.42, "N2": -1.33, "H1": 0.13, "H2": 0.13, "H3": 0.1, "H4": 0.16, "H5": 0.11, "S1": 0.34, "S2": 1.61}, "mean_basin_volumes_Å3": {"Co": 11.4, "C": 10.6, "N": 16.9, "H": 5.8, "S": 23.0}}, "structure": {"cell": {"a": 5.741, "b": 17.442, "c": 7.171, "beta": 105.09}, "sites": [["Co", "4e", 0.1826, 0.1327, 0.1324], ["C", "4e", 0.1931, 0.1672, 0.4096], ["C", "4e", 0.2743, 0.0901, 0.4039], ["C", "4e", 0.341, 0.2149, 0.3292], ["C", "4e", 0.479, 0.0908, 0.3255], ["C", "4e", 0.4824, 0.6679, 0.2244], ["N", "4e", 0.053, 0.5823, 0.7733], ["N", "4e", 0.1002, 0.6737, 0.4977], ["H", "4e", 0.0371, 0.1854, 0.4555], ["H", "4e", 0.1888, 0.0396, 0.4429], ["H", "4e", 0.3173, 0.2241, 0.8042], ["H", "4e", 0.3509, 0.6864, 0.2992], ["H", "4e", 0.4225, 0.5413, 0.203], ["S", "4e", 0.1928, 0.0638, 0.9012], ["S", "4e", 0.2172, 0.6456, 0.7075]], "relaxed_in": "r²SCAN+rVV10", "starting_structure": "a measured one from the Crystallography Open Database"}, "ground_state": {"method": "r²SCAN+rVV10", "program": "our DFT code", "energy_above_hull_meV_per_atom": 399, "magnetic_order": "none"}, "notes_on_the_results": {"notes": ["The remaining notes are on the crystal's structure and ground state.", "In our tests on crystals of molecules, so narrow a gap in r²SCAN+rVV10 was typically 40 to 50% narrower than HSE06's."]}, "run_times": {"this_property": ["Our DFT code, r²SCAN+rVV10 single point with Bader charges (60 atoms, 72 k-points): 51 s on 16 vCPUs (Intel Xeon)."]}}